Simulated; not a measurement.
{"formula": "InBF4", "space_group": "Pnma", "property": "infrared spectrum", "method": {"name": "r²SCAN, from the harmonic vibrations at Γ and the Born charges", "program": "dft", "known_error": "In our tests of r²SCAN on 200 measured infrared and Raman lines of 41 crystals, half of the frequencies were within 1.6% and nine in ten within 7%, soft ones worst, but no intensity was compared with a measurement."}, "notes": ["By symmetry, the optical modes are 11Ag + 7B1g + 11B2g + 7B3g, seen in Raman spectra alone; 10B1u + 6B2u + 10B3u, seen in infrared spectra alone; and 7Au, seen in neither.", "The lines are at their harmonic, transverse frequencies. Stability away from Γ wasn't calculated. Only some are described one by one, mostly the strongest. Intensities are areas, averaged over directions and for a mole of the formula as it's written. A relative one has the largest as 100, and is null where symmetry forbids the line. Brackets give the direction of the field that is absorbed. Only the main shares of the kinetic energy are given. A line with no motion named may still stretch bonds.", "The remaining notes are on the crystal's structure and ground state.", "The gap of a halide in r²SCAN is typically 25 to 35% too narrow, by our tests."], "caution": "Some of these results are doubtful; see the notes after them.", "values": {"infrared_active_lines": 26, "strongest_line_cm-1": 993, "its_intensity_km_per_mol": 833, "total_intensity_km_per_mol": 2605, "highest_polar_longitudinal_frequency_cm-1": 1143, "lines": [{"frequency_cm-1": 26, "symmetry": "Ag", "relative_intensity": null, "raman_active": true, "kinetic_energy": "In 89%"}, {"frequency_cm-1": 43, "symmetry": "B1u (∥ c)", "relative_intensity": 5, "raman_active": false, "kinetic_energy": "F 65%, In 30%"}, {"frequency_cm-1": 46, "symmetry": "B2u (∥ b)", "relative_intensity": 4, "raman_active": false, "kinetic_energy": "F 67%, In 29%"}, {"frequency_cm-1": 54, "symmetry": "B3u (∥ a)", "relative_intensity": 7, "raman_active": false, "kinetic_energy": "In 51%, F 43%"}, {"frequency_cm-1": 72, "symmetry": "B2u (∥ b)", "relative_intensity": 4, "raman_active": false, "kinetic_energy": "F 84%", "motion": "turns BF₄ groups"}, {"frequency_cm-1": 993, "symmetry": "B2u (∥ b)", "relative_intensity": 100, "raman_active": false, "kinetic_energy": "B 81%, F 19%", "motion": "stretches B–F antisymmetrically"}, {"frequency_cm-1": 1017, "symmetry": "B1u (∥ c)", "relative_intensity": 89, "raman_active": false, "kinetic_energy": "B 81%, F 19%", "motion": "stretches B–F antisymmetrically"}, {"frequency_cm-1": 1021, "symmetry": "B3u (∥ a)", "relative_intensity": 6, "raman_active": false, "kinetic_energy": "B 80%, F 20%", "motion": "stretches B–F antisymmetrically"}, {"frequency_cm-1": 1071, "symmetry": "B3u (∥ a)", "relative_intensity": 83, "raman_active": false, "kinetic_energy": "B 80%, F 20%", "motion": "stretches B–F antisymmetrically"}, {"frequency_cm-1": 1136, "symmetry": "B1u (∥ c)", "relative_intensity": 0, "raman_active": false, "kinetic_energy": "B 80%, F 20%", "motion": "stretches B–F antisymmetrically"}], "all_absorbing_lines_cm-1": [33, 43, 46, 51, 54, 62, 65, 72, 77, 86, 115, 343, 350, 356, 505, 507, 510, 515, 519, 760, 760, 993, 1017, 1021, 1071, 1136], "their_relative_intensities": [1, 5, 4, 2, 7, 2, 2, 4, 1, 0, 0, 0, 0, 0, 1, 2, 0, 2, 0, 0, 0, 100, 89, 6, 83, 1]}, "structure": {"cell": {"a": 9.058, "b": 5.605, "c": 7.278}, "sites": [["In", "4c", 0.1839, 0.25, 0.1699], ["B", "4c", 0.0692, 0.25, 0.6847], ["F", "4c", 0.1858, 0.25, 0.5575], ["F", "4c", 0.4334, 0.25, 0.9038], ["F", "8d", 0.0818, 0.0457, 0.7971]], "relaxed_in": "r²SCAN", "starting_structure": "a measured one from the Crystallography Open Database"}, "ground_state": {"method": "r²SCAN", "program": "dft", "energy_above_hull_meV_per_atom": 0, "magnetic_order": "none"}, "notes_on_the_results": {"notes": ["The second strongest line, at 1017 cm⁻¹, is 89% as strong as the strongest, so a small error could make them change places.", "The Born charges, as means over directions and each element's atoms, are 1.82 for In, 2.52 for B and −1.09 for F.", "The polar mode at 43 cm⁻¹ is so soft that a small error in the forces would move it far."]}, "run_times": {"this_property": ["r²SCAN DFPT Γ-point phonons, permittivity and Born charges with their ground state (24 atoms, 24 k-points, 96-point k-mesh for the field's response in a reduced basis): 4.1 min on 16 vCPUs (AMD EPYC)."]}}